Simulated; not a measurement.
{"formula": "Ge(N2H6)F6·H2O", "space_group": "Pnma", "property": "refractive index and optical absorption", "method": {"name": "r²SCAN+rVV10 by independent particles, moved to HSE06's gap, without excitons, local fields, phonons or spin–orbit coupling", "program": "dft", "known_error": "In our tests on three crystals of molecules or rare-gas atoms the refractive index was 6 to 9% too high, partly because their relaxed cells are denser than the measured ones."}, "notes": ["The onsets rest on HSE06's gap, which is too narrow in such crystals, and leave out excitons, which lower a real edge and so take back much of that error, or reverse it. In our two tests, that gap lay 0.3 and 0.4 eV above the measured edge of absorption.", "The remaining notes are on the crystal's structure and ground state.", "In a crystal of molecules, the gap in r²SCAN+rVV10 was typically 35 to 45% narrower than by G₀W₀ in our tests."], "structure": {"cell": {"a": 8.721, "b": 9.103, "c": 7.271}, "sites": [["N", "8d", 0.0394, 0.0295, 0.0782], ["H", "4c", 0.2656, 0.25, 0.8526], ["H", "4c", 0.3201, 0.25, 0.057], ["H", "8d", 0.0407, 0.5767, 0.8356], ["H", "8d", 0.0921, 0.5558, 0.1461], ["H", "8d", 0.1211, 0.1086, 0.0351], ["Ge", "4c", 0.1574, 0.25, 0.4875], ["O", "4c", 0.2282, 0.25, 0.9791], ["F", "4c", 0.3372, 0.25, 0.6262], ["F", "4c", 0.4907, 0.25, 0.1615], ["F", "8d", 0.0811, 0.1119, 0.6335], ["F", "8d", 0.2429, 0.1101, 0.3449]], "relaxed_in": "r²SCAN+rVV10", "starting_structure": "a measured one from the Crystallography Open Database"}, "values": {"refractive_index_at_long_wavelengths": 1.46, "electronic_permittivity": 2.14, "refractive_index_at_589_nm": 1.47, "birefringence_at_long_wavelengths": 0.003, "birefringence_at_589_nm": 0.003, "abbe_number": 100, "onset_of_direct_absorption_at_1_per_μm_eV": 8.58, "onset_above_band_gap_eV": 0.42, "onset_of_direct_absorption_at_10_per_μm_eV": 9.2, "direct_absorption_at_589_nm_per_μm": 0, "efficiency_of_an_ideal_solar_cell_0.5_μm_thick_by_direct_absorption_percent": 0.0}, "ground_state": {"method": "r²SCAN+rVV10", "program": "dft", "energy_above_hull_meV_per_atom": 65, "magnetic_order": "none"}, "notes_on_the_results": {"notes": ["Every transition is moved up by 1.41 eV, which makes the least direct gap 8.20 eV, as in HSE06. The band gap in HSE06 is 8.16 eV, and without phonons nothing is absorbed between the two.", "The transition across r²SCAN+rVV10's least direct gap, at Γ, is forbidden or nearly so: its Kane energy 2|p|²/m is under 0.01 eV. The first transition at that point whose mean Kane energy is 1 eV or more lies 0.80 eV higher.", "Direct absorption that is under 1 per μm, but can still matter in a thick piece, begins at the least direct gap of 8.20 eV.", "Some polarisation reaches 1 per μm at 8.52 eV, and at 8.90 eV all of them do, a spread of 0.38 eV. By axis, it is first reached at 8.85 eV along a, 8.52 eV along b and 8.90 eV along c.", "Up to 15 eV, the mean ε₂, smoothed by 0.1 eV, has peaks of 1.1 at 10.4 eV and 1.8 at 13.2 eV.", "The remaining notes are on the crystal's structure and ground state.", "Its volume ends 5% smaller than in the measured structure from which it began. The calculation leaves out thermal and zero-point expansion."]}, "run_times": {"this_property": ["HSE06 single point with band energies (72 atoms, 12 k-points, bands at 7 k-points): 41 s on 16 vCPUs (AMD EPYC).", "r²SCAN+rVV10 single point with independent-particle optics (72 atoms, 36 k-points, 331 bands, k·p interpolation between the k-points): 82 s on 16 vCPUs (Intel Xeon).", "r²SCAN+rVV10 single point with independent-particle optics (72 atoms, 36 k-points, 1 k-point for the optics, 123 empty bands): 38 s on 16 vCPUs (Intel Xeon).", "Together these used 43 vCPU-minutes."]}}